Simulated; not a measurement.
{"material": "amorphous C₆₃Si₃₇ at 2.143 g/cm³", "nominal_atomic_percent": {"C": 63.0, "Si": 37.0}, "how_its_cells_were_made": "Learned potentials (NEPs) cooled 6 melts of about 100 atoms (starting temperature 3500 to 4100 K) at 7.7 to 31 K/ps, at the stated density. Of several coolings of each, the amorphous one of lowest energy was annealed by the learned potential PET-MAD. The amorphous ones were 6 from NEP89. VASP, in r²SCAN+rVV10 without spin, then relaxed each glass's atoms at 0 K. Springs hindered gas molecules from forming while it was hot. The density is an input. So fast a quench leaves far more dangling bonds than a real film has, and the composition may really crystallise or unmix.", "cell": "Number 1 of 6. One cell's values scatter about the glass's.", "atoms_in_the_cell": {"C": 63, "Si": 37}, "structure": {"method": "A learned potential's quench, last relaxed in r²SCAN+rVV10 by our DFT code.", "cubic_cell_side_angstrom": 11.164, "positions_angstrom": {"C": [[1.83, 1.13, 0.03], [8.76, 6.34, 3.05], [1.78, 4.94, 8.14], [6.42, 0.06, 10.62], [8.3, 1.89, 1.88], [7.09, 6.03, 7.01], [2.16, 3.56, 7.89], [6.51, 8.19, 8.32], [11.1, 1.35, 3.69], [1.65, 3.52, 1.98], [4.58, 4.65, 6.29], [8.7, 7.15, 8.59], [10.83, 0.41, 7.92], [0.5, 5.31, 7.78], [4.8, 0.48, 3.82], [2.43, 4.68, 1.99], [6.07, 2.55, 10.66], [6.94, 9.21, 9.23], [6.94, 4.68, 1.09], [5.5, 1.26, 1.62], [4.63, 0.45, 2.35], [9.14, 8.1, 9.53], [10.51, 3.08, 10.77], [6.78, 3.75, 3.82], [8.55, 0.61, 1.14], [10.35, 0.98, 8.95], [7.4, 7.14, 8.01], [7.72, 11.08, 0.09], [5.52, 1.21, 0.08], [10.8, 4.83, 6.72], [3.65, 10.7, 1.57], [9.2, 3.08, 10.33], [10.48, 8.1, 10.07], [2.46, 9.96, 5.2], [5.9, 6.29, 3.82], [6.48, 1.03, 5.73], [9.66, 6.3, 8.1], [4.21, 5.23, 10.63], [3.32, 7.61, 7.4], [8.22, 5.18, 6.46], [6.05, 0.96, 4.36], [9.81, 11.13, 1.2], [9.49, 5.38, 7.0], [10.89, 9.17, 10.97], [1.62, 7.03, 10.21], [4.36, 5.54, 9.31], [8.58, 10.06, 10.79], [1.67, 2.43, 8.47], [1.95, 8.13, 11.16], [5.28, 8.09, 5.67], [8.2, 9.11, 9.86], [0.24, 7.1, 9.64], [9.87, 10.08, 0.22], [1.92, 3.73, 4.83], [9.74, 3.83, 4.13], [0.36, 0.15, 6.78], [2.99, 7.75, 0.93], [10.97, 6.3, 8.56], [5.04, 10.5, 8.32], [3.53, 1.47, 6.35], [6.12, 10.37, 9.47], [1.11, 9.25, 0.21], [3.04, 6.74, 4.59]], "Si": [[2.93, 5.0, 3.8], [1.67, 2.25, 3.62], [3.89, 8.88, 1.96], [9.87, 2.51, 2.84], [8.23, 1.71, 6.21], [10.18, 0.64, 5.21], [7.17, 5.39, 2.77], [2.36, 8.2, 5.76], [10.29, 5.33, 3.0], [6.72, 2.03, 2.91], [11.03, 10.99, 2.6], [3.6, 0.56, 11.03], [8.68, 7.72, 4.16], [0.75, 9.72, 5.8], [4.1, 6.49, 6.13], [0.14, 4.39, 5.03], [2.8, 6.43, 8.75], [5.24, 0.95, 7.17], [0.65, 1.92, 9.99], [3.3, 10.63, 9.02], [2.14, 0.88, 7.5], [8.17, 3.8, 5.11], [3.13, 3.35, 6.28], [4.59, 7.67, 3.94], [5.66, 4.79, 7.86], [10.15, 9.59, 4.26], [6.32, 2.53, 8.77], [11.1, 3.7, 1.26], [8.73, 2.07, 8.72], [5.54, 4.18, 0.2], [2.77, 5.93, 0.55], [6.75, 7.09, 5.34], [3.21, 0.42, 4.77], [5.22, 4.61, 4.42], [1.68, 10.82, 1.18], [7.78, 3.15, 0.42], [4.96, 8.7, 7.41]]}}, "density": {"method": "It's an input.", "g_per_cm3": 2.14}, "pressure": {"method": "The static pressure at that density, in r²SCAN+rVV10 by our DFT code.", "known_error": "It was within 1.5 GPa of VASP's in 19 films. It depends on the quench, and isn't a prediction of a deposited film's stress.", "gpa": -6.2}, "thermal_conductivity": {"method": "Calculated by the harmonic theory of Allen and Feldman, in r²SCAN+rVV10 without spin, by our plane-wave PAW DFT code. That relaxed the cell's atoms again at its volume, to 0.003 eV/Å, and found its force constants by perturbation theory, at 500 eV and the k-point (¼, ¼, ¼). They were interpolated to 4×4×4 wavevectors. The long-ranged forces of the Born charges are left out in this cell, where the filled and empty levels at that k-point, which may be a defect's, lie within 0.5 eV, and the levels there are smeared by 0.05 eV. A mode's diffusivity sums its couplings to the others by the heat flux, and we gave that sum's delta function a Gaussian's standard deviation of 1.7 meV, which is four spacings of the lower half of the modes. The modes have Bose–Einstein statistics, and the structure is frozen at every temperature. Anharmonicity, the long free paths of sound waves, any electrons' heat and a film's interfaces are left out.", "known_error": "It failed its check, and can read far too low. For 17 films of silicon nitride, silicon and carbon at room temperature, it gave a median 0.7 of the measured value, and 0.4 to 1.0 for eight in ten. It told them apart no better than one constant does. Hydrogenated silicon came out at a third of the measured value, and a bulk diamond-like carbon at under a tenth. Three carbon films read 0.8 to 1.5 at room temperature, and 0.4 to 0.9 at 100 K.", "cautions": ["Some of these results are doubtful; see the notes after them."], "at_300_k_w_per_m_k": 0.938, "along_x_y_and_z_at_300_k_w_per_m_k": [1.05, 0.854, 0.913], "by_temperature_w_per_m_k": {"100 K": 0.417, "150 K": 0.628, "200 K": 0.773, "250 K": 0.871, "300 K": 0.938, "400 K": 1.02, "500 K": 1.07, "600 K": 1.09}, "notes_on_the_results": {"cautions": ["In this cell, halving or doubling the Gaussian changes the value at 100 K by 16%."]}}, "notes_on_the_results": {"remarks": ["The cells that count have small voids, as 2% of their volume lies over 2.5 Å from any atom."]}, "run_times": ["r²SCAN+rVV10 relaxation, perturbation theory and Allen–Feldman sums in our DFT code (100 atoms): 548 s on 16 vCPUs (AMD EPYC)."]}